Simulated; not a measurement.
{"formula": "FeI2Br", "space_group": "Imm2", "property": "band gap", "method": {"name": "HSE06, without phonons or spin–orbit coupling, but for the values that name the coupling", "program": "dft", "known_error": "In our tests on 44 magnetic insulators of 3d metals, HSE06 missed the measured gap, mostly an edge of absorption, by 0.7 eV on average, and was usually too wide."}, "notes": ["Whether the gap is direct is judged in the zone of the magnetic cell, which is twice as large as the crystal's primitive cell and folds its bands.", "That is with the moments along c, and is only an estimate, since a magnet's band edges may be other states in the two methods.", "The remaining notes are on the crystal's structure and ground state.", "A non-collinear magnetic order, of which none was calculated, may be lower.", "r²SCAN+U+rVV10 can choose the wrong magnetic order, or give one to a crystal that really has none."], "values": {"band_gap_eV": 1.52, "gap_type": "indirect", "least_direct_gap_eV": 1.7, "band_gap_with_spin_orbit_eV": 1.42, "sizes_of_the_largest_moments_within_atomic_spheres_μB": {"Fe": 3.84, "I": 0.2, "Br": 0.18}}, "structure": {"cell": {"a": 3.826, "b": 11.732, "c": 6.095}, "sites": [["Fe", "2a", 0, 0, 0], ["I", "4d", 0, 0.3416, 0.3919], ["Br", "2a", 0, 0, 0.3795]], "relaxed_in": "r²SCAN+U+rVV10 (U = 2.5 eV on Fe)", "starting_structure": "a calculated one from the Alexandria database"}, "ground_state": {"method": "r²SCAN+U+rVV10", "program": "dft", "energy_above_hull_meV_per_atom": 137, "band_gap_eV": 0.91, "band_gap_with_spin_orbit_eV": 0.81, "magnetic_order": "antiferromagnetic"}, "notes_on_the_results": {"notes": ["The gap with spin–orbit coupling is HSE06's, less the 0.10 eV that the coupling takes from the gap in r²SCAN+U+rVV10 on this structure."]}, "run_times": {"this_property": ["HSE06 single point with band energies (8 atoms, 30 k-points, bands at 8 k-points, spin-polarised): 26 s on 16 vCPUs (AMD EPYC)."]}}